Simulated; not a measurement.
{"formula": "BaAg2TiSe3S", "space_group": "P1", "property": "surface energy and band edges", "of": {"face": "(0 1 -1)", "terminations": ["half a plane of Se, with BaTiSeS at 1.93 Å beneath it as cut", "half a plane of Se, with Ag at 0.52 Å beneath it as cut"]}, "method": {"name": "r²SCAN+rVV10 on a slab", "program": "dft"}, "notes": ["The cut leaves half of one plane on each side, and a face that ends in a whole plane can have very different values.", "The cut breaks 4.8 Ba–Se (3.36 to 3.42 Å), 2.4 Ag–S (2.47 Å), 2.4 Ag–Se (2.59 to 2.83 Å) and 1.2 Ti–Se (2.41 Å) bonds per nm², for the two new faces together.", "The slab's two sides differ, so its energy and stress are their means, and any pair of numbers is in the order of the terminations.", "The slab is bare and stoichiometric. A learned potential (PET-OMat) chose its cut and starting positions, from which r²SCAN+rVV10 relaxed it, with its middle held.", "The remaining notes are on the crystal's structure and ground state.", "r²SCAN+rVV10 puts Cu's and Ag's filled d levels too high, so such a compound's gap is typically 0.6 to 1.1 eV too narrow, and can close."], "caution": "Some of these results are doubtful; see the notes after them.", "structure": {"cell": {"a": 6.347, "b": 6.48, "c": 6.613, "alpha": 100.71, "beta": 117.88, "gamma": 108.89}, "sites": [["Ag", "1a", 0, 0, 0], ["Ag", "1a", -0.0016, 0.2617, 0.3967], ["Ba", "1a", 0.4506, 0.6721, 0.1869], ["Ti", "1a", 0.5043, 0.1994, 0.7083], ["Se", "1a", 0.0937, 0.8531, 0.358], ["Se", "1a", 0.5107, 0.1739, 0.0706], ["Se", "1a", 0.5063, 0.5663, 0.6892], ["S", "1a", 0.8647, 0.2025, 0.7171]], "relaxed_in": "r²SCAN+rVV10", "starting_structure": "a calculated one from the Open Quantum Materials Database", "slab": {"atoms": 64, "thickness_A": 20.0, "surface_cell": {"a": 8.35, "b": 9.96, "gamma": 87.3}}}, "values": {"mean_surface_energy_J_per_m2": null, "ionisation_energy_eV": null, "electron_affinity_eV": null}, "ground_state": {"method": "r²SCAN+rVV10", "program": "dft", "energy_above_hull_meV_per_atom": 47, "magnetic_order": "none"}, "notes_on_the_results": {"notes": ["More than 3.5 Å below the face, neighbouring atoms move 0.6 Å against each other as the slab relaxes, so it may no longer be a piece of this crystal. So its figures are unreliable, and none is given as a value.", "The remaining notes are on the crystal's structure and ground state.", "The crystal's relaxation moved far from the starting structure."], "on_the_method": {"known_error": "None applies, since it gives no value."}}, "run_times": {"this_property": ["The learned potential PET-OMat, first guess at the structure, which DFT may not use (8 atoms): 8 s on 4 vCPUs (Intel Xeon).", "The learned potential PET-OMat, screening and relaxations of candidate slabs, 6 runs (at most 128 atoms): from 51 s (1 face) to 3.0 min (12 faces) on 16 vCPUs (Intel Xeon), summing to 7.9 min.", "r²SCAN+rVV10 single point, 33 runs: from 7 s (8 atoms, 175 k-points) to 8.6 min (96 atoms, 30 k-points, cell with vacuum) on 16 vCPUs, summing to 61 min.", "r²SCAN+rVV10 relaxation in a fixed cell, 3 runs (cell with vacuum): from 73 s (48 atoms, 9 k-points, 7 steps) to 2.3 min (64 atoms, 9 k-points, 8 steps) on 16 vCPUs (AMD EPYC), summing to 4.9 min.", "r²SCAN+rVV10 single point with band energies, 2 runs: 7 s (8 atoms, 5×5×5 k-mesh, bands at 1 k-point) and 2.6 min (64 atoms, 12 k-points, bands at 17 k-points, cell with vacuum) on 16 vCPUs (AMD EPYC).", "r²SCAN+rVV10 single point with band energies (8 atoms, 80 k-points, bands at 1 k-point): 12 s on 4 vCPUs (AMD EPYC).", "HSE06 single point with band energies (8 atoms, 80 k-points, bands at 2 k-points): 30 s on 16 vCPUs (AMD EPYC).", "Together these used 21 vCPU-hours.", "These runs were for 9 cuts of its faces together."]}}